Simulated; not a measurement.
{"formula": "CsIrTe2", "space_group": "R3m", "property": "refractive index and optical absorption", "method": {"name": "r²SCAN+rVV10 by independent particles, moved to HSE06's gap, without excitons, local fields, phonons or spin–orbit coupling", "program": "dft", "known_error": "In our tests on 54 crystals with direct gaps over 1.2 eV, it missed the refractive index measured below the gap by 3% on average, while Abbe numbers were about a quarter too high, and absorption near the edge was often only half the measured."}, "notes": ["If p, d or f levels of Ir and Te form a band edge, spin–orbit coupling mixes them, which can brighten a weak or forbidden transition, though not one that parity forbids, and can shrink the spread between polarisations.", "The onsets share the error of HSE06's gap. In our tests on nine compounds of Pd, Pt or Ir without moments, none an oxide, fluoride or chloride, HSE06 missed the measured gap by 0.3 eV on average, either way.", "Coordinates of k are in the reciprocal axes of the conventional cell.", "The remaining notes are on the crystal's structure and ground state.", "Without spin–orbit coupling, a narrow gap in r²SCAN+rVV10 of a compound of Sb, Te, Hg or Tl can be too wide as well as too narrow.", "With spin–orbit coupling a gap in r²SCAN+rVV10 is usually too narrow, so it needn't be nearer the real one than the gap without."], "caution": "Some of these results are doubtful; see the notes after them.", "structure": {"cell": {"a": 4.127, "c": 24.722}, "sites": [["Cs", "3a", 0, 0, 0], ["Ir", "3a", 0, 0, 0.1683], ["Te", "3a", 0, 0, 0.5527], ["Te", "3a", 0, 0, 0.7834]], "relaxed_in": "r²SCAN+rVV10", "starting_structure": "a calculated one from the Alexandria database"}, "values": {"refractive_index_at_long_wavelengths": 3.2, "electronic_permittivity": 10.2, "refractive_index_at_589_nm": 4.58, "refractive_index_at_589_nm_by_polarisation": {"across c": 5.07, "along c": 3.4}, "birefringence_at_long_wavelengths": 0.533, "birefringence_at_589_nm": 1.665, "abbe_number": null, "onset_of_direct_absorption_at_1_per_μm_eV": 1.82, "onset_above_band_gap_eV": 0.18, "onset_of_direct_absorption_at_10_per_μm_eV": 2.06, "direct_absorption_at_589_nm_per_μm": 16, "efficiency_of_an_ideal_solar_cell_0.5_μm_thick_by_direct_absorption_percent": 23.3}, "ground_state": {"method": "r²SCAN+rVV10", "program": "dft", "energy_above_hull_meV_per_atom": 59, "magnetic_order": "none"}, "notes_on_the_results": {"notes": ["Every transition is moved up by 0.47 eV, which makes the least direct gap 1.79 eV, as in HSE06. The band gap in HSE06 is 1.63 eV, and without phonons nothing is absorbed between the two.", "The transition across r²SCAN+rVV10's least direct gap, at a point near k = (0, 0.21, 0.8), is weak: its Kane energy 2|p|²/m is 0.51 eV, as a mean over polarisations (0.17 across c and 1.2 along c). The first transition at that point whose mean Kane energy is 1 eV or more lies 0.42 eV higher.", "Some polarisation reaches 1 per μm at 1.79 eV, and at 1.89 eV all of them do, a spread of 0.10 eV. By axis, it is first reached at 1.89 eV across c and 1.79 eV along c.", "Up to 9 eV, the mean ε₂, smoothed by 0.1 eV, has peaks of 14 at 2.5 eV and 9.7 at 6.6 eV.", "Light of 589 nm lies above the direct gap, so the index there is the real part of a complex one, which we haven't tested and which can change fast with the wavelength. The mean index doesn't rise from 656 nm to 486, where it is 4.09 and 3.88, so it has no Abbe number.", "Sunlight (AM1.5G) offers 24.6 mA/cm² above the band gap of 1.63 eV, of which a film 500 nm thick on a mirror, with no reflection at its front, absorbs 19.0 by direct transitions. With only the radiative loss of a perfect absorber with that gap, a film's efficiency would be 23.3%.", "Spin–orbit coupling, which is left out, narrows the least direct gap by 0.21 eV, and may move the onsets by as much."]}, "run_times": {"this_property": ["HSE06 single point with band energies (4 atoms, 196 k-points, bands at 7 k-points): 36 s on 16 vCPUs (Intel Xeon).", "r²SCAN+rVV10 single point with independent-particle optics (4 atoms, 196 k-points, 56 bands, k·p interpolation between the k-points): 25 s on 4 vCPUs (Intel Xeon).", "r²SCAN+rVV10 single point with independent-particle optics (4 atoms, 196 k-points, 1 k-point for the optics, 13 empty bands): 21 s on 4 vCPUs (Intel Xeon).", "Together these used 13 vCPU-minutes."]}}